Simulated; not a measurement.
{"formula": "Ba4B8TeO19", "space_group": "Cc", "property": "refractive index and optical absorption", "method": {"name": "r²SCAN by independent particles, moved to HSE06's gap, without excitons, local fields, phonons or spin–orbit coupling", "program": "dft", "known_error": "In our tests on 54 crystals with direct gaps over 1.2 eV, it missed the refractive index measured below the gap by 3% on average, while Abbe numbers were about a quarter too high, and absorption near the edge was often only half the measured."}, "notes": ["If p, d or f levels of Te form a band edge, spin–orbit coupling mixes them, which can brighten a weak or forbidden transition, though not one that parity forbids.", "Coordinates of k are in the reciprocal axes of the conventional cell.", "The remaining notes are on the crystal's structure and ground state.", "The gap in r²SCAN is typically 20 to 30% too narrow, by our tests."], "structure": {"cell": {"a": 11.514, "b": 6.673, "c": 19.795, "beta": 105.73}, "sites": [["Ba", "4a", 0, 0.1006, 0], ["Ba", "4a", 0.1275, 0.3524, 0.2107], ["Ba", "4a", 0.2408, 0.2329, 0.8971], ["Ba", "4a", 0.2794, 0.1438, 0.6868], ["B", "4a", 0.0069, 0.4552, 0.3603], ["B", "4a", 0.0638, 0.3862, 0.536], ["B", "4a", 0.1826, 0.2103, 0.3809], ["B", "4a", 0.248, 0.396, 0.0685], ["B", "4a", 0.2585, 0.2601, 0.5142], ["B", "4a", 0.3661, 0.2494, 0.3272], ["B", "4a", 0.3681, 0.0703, 0.0684], ["B", "4a", 0.4656, 0.4048, 0.8293], ["Te", "4a", 0.4668, 0.351, 0.1983], ["O", "4a", 0.0496, 0.0052, 0.6439], ["O", "4a", 0.0835, 0.064, 0.3758], ["O", "4a", 0.1108, 0.2639, 0.753], ["O", "4a", 0.115, 0.4339, 0.0623], ["O", "4a", 0.1265, 0.415, 0.3686], ["O", "4a", 0.1351, 0.2332, 0.5246], ["O", "4a", 0.2487, 0.1664, 0.3279], ["O", "4a", 0.2552, 0.1831, 0.0526], ["O", "4a", 0.2681, 0.1897, 0.4478], ["O", "4a", 0.2865, 0.4777, 0.5198], ["O", "4a", 0.3071, 0.4475, 0.1434], ["O", "4a", 0.3486, 0.1459, 0.5678], ["O", "4a", 0.369, 0.213, 0.2524], ["O", "4a", 0.3753, 0.4631, 0.3444], ["O", "4a", 0.4226, 0.1932, 0.837], ["O", "4a", 0.4419, 0.1454, 0.0216], ["O", "4a", 0.4413, 0.105, 0.1432], ["O", "4a", 0.4662, 0.408, 0.7536], ["O", "4a", 0.4739, 0.1445, 0.3745]], "relaxed_in": "r²SCAN", "starting_structure": "a calculated one from the Open Quantum Materials Database"}, "values": {"refractive_index_at_long_wavelengths": 1.75, "electronic_permittivity": 3.05, "refractive_index_at_589_nm": 1.76, "refractive_index_at_589_nm_by_polarisation": {"nearly perpendicular to the ab plane": 1.74, "along b": 1.77, "at 4° from a": 1.78}, "birefringence_at_long_wavelengths": 0.038, "birefringence_at_589_nm": 0.039, "abbe_number": 65, "onset_of_direct_absorption_at_1_per_μm_eV": 5.83, "onset_above_band_gap_eV": 0.18, "onset_of_direct_absorption_at_10_per_μm_eV": 6.56, "direct_absorption_at_589_nm_per_μm": 0, "efficiency_of_an_ideal_solar_cell_0.5_μm_thick_by_direct_absorption_percent": 0.0}, "ground_state": {"method": "r²SCAN", "program": "dft", "energy_above_hull_meV_per_atom": 0, "magnetic_order": "none"}, "notes_on_the_results": {"notes": ["Every transition is moved up by 1.20 eV, which makes the least direct gap 5.72 eV, as in HSE06. The band gap in HSE06 is 5.65 eV, and without phonons nothing is absorbed between the two.", "The transition across r²SCAN's least direct gap, at the zone-boundary point k = (1, 0, 0), is weak: its Kane energy 2|p|²/m is 0.01 eV, as a mean over polarisations. That is summed over the 2 transitions within about 0.03 eV of the lowest. The first transition at that point whose mean Kane energy is 1 eV or more lies 2.85 eV higher.", "The polarisations' onsets lie close together: their spread, from where one reaches 1 per μm to where all do, is 0.08 eV.", "Up to 13 eV, the mean ε₂, smoothed by 0.1 eV, has peaks of 0.57 at 6.6 eV, 0.64 at 7.5 eV and 3.5 at 10.3 eV.", "The onsets share the error of HSE06's gap. In our tests on crystals other than halides to which it gave 4 to 6 eV, HSE06 missed 14 measured band gaps by 0.4 eV on average, nearly always too narrow, and 28 edges of absorption by as much, either way."]}, "run_times": {"this_property": ["HSE06 single point with band energies (64 atoms, 9 k-points, bands at 7 k-points): 1.7 min on 16 vCPUs (AMD EPYC).", "r²SCAN single point with independent-particle optics (64 atoms, 30 k-points, 402 bands, k·p interpolation between the k-points): 1.8 min on 16 vCPUs (AMD EPYC).", "r²SCAN single point with independent-particle optics (64 atoms, 30 k-points, 1 k-point for the optics, 150 empty bands): 76 s on 16 vCPUs (AMD EPYC).", "Together these used 77 vCPU-minutes."]}}